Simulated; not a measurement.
{"formula": "EuAmZrVO6", "space_group": "Cm", "property": "magnetic ground state among collinear orders", "method": {"name": "r²SCAN+U (U = 1 eV on V)", "program": "dft", "known_error": "On oxides and halides with a U in our tests, it told rightly whether a magnet has a net moment or is an antiferromagnet in 158 of 184, missed measured ordered moments by 0.3 μB on average, and gave an order to 10 of 11 that really have none."}, "notes": ["The moments are spins alone, and a site's is that within a sphere whose radius is about 0.4 of its atom's shortest bond.", "The values with spin–orbit coupling rest on a further run, with no atom moved and the spins started along c. All the others leave it out.", "The polarisation is averaged over about 0.1 eV.", "Nearly all the compounds of Am from which the hull is built are copies of like elements' compounds, so a missing competing phase is likelier than usual.", "r²SCAN can make the volume of a compound of divalent Eu 5% too small.", "A partly filled 5f shell has several states in r²SCAN, and a calculation can end in one that is up to 0.1 eV per atom above the lowest, with another gap and another ranking of the magnetic orders. In our tests against measurement, r²SCAN bound trivalent americium too weakly, by about 0.8 eV for each Am atom, and tetravalent by 0.4. So it can make americium divalent where it really isn't.", "The moments on americium are the spins alone, without the orbital moment. In trivalent americium, the usual kind, the orbital moment cancels the spin, so americium may really have no moment.", "With a U, an order of the d orbitals can distort a crystal far more than it really does."], "caution": "Some of these results are doubtful; see the notes after them.", "values": {"magnetic_order": "ferromagnetic", "kind_of_order_is_decided_in_this_method": false, "net_moment_μB_per_formula_unit": 15.0, "magnetisation_T": 1.37, "site_moments_μB": {"Eu": 6.48, "Am": 5.77, "V": 1.5}, "spin_polarisation_at_fermi_level_percent": 100, "whole_band_gap_of_the_insulating_spin_eV": 4.17, "with_spin_orbit": {"sizes_of_spin_moments_μB": {"Eu": 6.46, "Am": 5.57, "V": 1.52}, "net_spin_moment_μB_per_formula_unit": 14.82}, "without_it_on_the_same_k_points": {"sizes_of_spin_moments_μB": {"Eu": 6.48, "Am": 5.77, "V": 1.5}, "net_spin_moment_μB_per_formula_unit": 15.0}, "list_of_orders": [{"order": "parallel spins", "energy_meV_per_magnetic_atom": 0}, {"order": "Am and V opposed to Eu (spins opposed in none of the Am–V pairs at 3.40 Å, none at 3.43 Å, none at 3.59 Å, none of the Am–Am pairs at 5.62 Å and all of the Eu–V pairs at 3.41 Å)", "energy_meV_per_magnetic_atom": 5.2}, {"order": "spins opposed in none of the Am–V pairs at 3.40 Å, half at 3.43 Å, none at 3.59 Å, 2/3 of the Am–Am pairs at 5.62 Å and none of the Eu–V pairs at 3.41 Å", "energy_meV_per_magnetic_atom": 5.9}, {"order": "Eu and Am opposed to V (spins opposed in all of the Am–V pairs at 3.40 Å, all at 3.43 Å, all at 3.59 Å, none of the Am–Am pairs at 5.62 Å and all of the Eu–V pairs at 3.41 Å)", "energy_meV_per_magnetic_atom": 10.1}, {"order": "Am opposed to Eu and V (spins opposed in all of the Am–V pairs at 3.40 Å, all at 3.43 Å, all at 3.59 Å, none of the Am–Am pairs at 5.62 Å and none of the Eu–V pairs at 3.41 Å)", "energy_meV_per_magnetic_atom": 11.0}]}, "structure": {"cell": {"a": 9.745, "b": 5.622, "c": 5.704, "beta": 125.34}, "sites": [["Eu", "2a", 0, 0, 0], ["Am", "2a", 0.4938, 0, 0.4627], ["Zr", "2a", 0.2472, 0, 0.7334], ["V", "2a", 0.7478, 0, 0.2349], ["O", "2a", 0.5017, 0, 0.8934], ["O", "2a", 0.9932, 0, 0.5705], ["O", "4b", 0.1942, 0.2566, 0.4283], ["O", "4b", 0.3008, 0.252, 0.0453]], "relaxed_in": "r²SCAN+U (U = 1 eV on V)", "starting_structure": "a guess, made by putting other elements into another crystal's structure, with its cell estimated from like compounds, by learned potentials and a fit to DFT's volumes"}, "ground_state": {"method": "r²SCAN+U", "program": "dft", "energy_above_hull_meV_per_atom": 18}, "notes_on_the_results": {"notes": ["By their coarse meshes of k-points, the list's energies can be several meV off.", "The crystal's relaxation began in space group F-43m with 10 atoms in the primitive cell, and didn't keep that symmetry.", "The magnetic order is undecided, since the lowest states are too close to rank with confidence. One of them has opposed spins and no net moment, and the values are for another. The pairs of Am and V spins that O bridges at over 140° are Am–O–Am at 5.62 Å (155 to 171°).", "This is the lowest state found from 24 collinear starts. The list's distances and energies, per Eu or Am or V atom, are from rougher runs with fewer k-points, on the structure relaxed from parallel spins. With the two compared states relaxed and with the full k-points, the best other state (spins opposed in all of the Am–V pairs at 3.40 Å, half at 3.43 Å, none at 3.59 Å, 2/3 of Am–Am at 5.62 Å and all of Eu–V at 3.41 Å) lies within 0.1 meV per Eu or Am or V atom of it. The list leaves out further states, from +7.1 up.", "The electrons with a U may settle in several states, and this is the lowest that a search found in this cell. The orbitals with a U have less symmetry than the starting structure, and the atoms were free to follow.", "It is a half-metal, with its gap in the minority spin. r²SCAN puts europium's filled 4f states too high, which often closes a gap, and then makes its magnetic order and spin polarisation unreliable. In that functional the crystal's electrons nearly fill whole bands, so the real one may well be a semiconductor. r²SCAN puts the filled 5f levels of americium too high and the empty ones too low, which can close a gap, and then makes its magnetic order and spin polarisation unreliable."]}}